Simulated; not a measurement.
{"formula": "Nb3AsTe3", "space_group": "P6_3/m", "property": "band gap", "method": {"name": "HSE06, without phonons or spin–orbit coupling, but for the values that name the coupling", "program": "dft", "known_error": "In our tests HSE06 closed several narrow gaps, of up to 0.3 eV, and an optical one of 0.75 eV. A zero can also be false where the real crystal has a lower symmetry."}, "notes": ["The calculation keeps the crystal's symmetry, so it could miss a gap that needs orbitals or charges to order, or atoms to pair."], "structure": {"cell": {"a": 10.495, "c": 3.581}, "sites": [["Nb", "6h", 0.5043, 0.1256, 0.25], ["As", "2c", "1/3", "2/3", 0.25], ["Te", "6h", 0.3305, 0.2788, 0.25]], "relaxed_in": "r²SCAN", "starting_structure": "a calculated one from the Materials Project"}, "values": {"band_gap_eV": 0.0, "band_gap_with_spin_orbit_eV": 0.0}, "ground_state": {"method": "r²SCAN", "program": "dft", "energy_above_hull_meV_per_atom": 0, "band_gap_eV": 0.0, "band_gap_with_spin_orbit_eV": 0.0, "magnetic_order": "none"}, "notes_on_the_results": {"notes": ["When HSE06 is made self-consistent with spin–orbit coupling, there is still no gap."]}, "run_times": {"this_property": ["HSE06 single point with band energies (14 atoms, 72 k-points, bands at 2 k-points): 2.4 min on 16 vCPUs (AMD EPYC).", "HSE06 single point (14 atoms, 72 k-points): 2.0 min on 16 vCPUs (AMD EPYC).", "r²SCAN+SOC single point with band energies (14 atoms, 144 k-points, with a search for the band edges over many further k-points): 56 s on 16 vCPUs (AMD EPYC).", "HSE06+SOC single point with band energies (14 atoms, 72 k-points, bands at 2 k-points): 30 min on 16 vCPUs (AMD EPYC).", "Together these used 9.5 vCPU-hours."]}}